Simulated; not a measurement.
{"formula": "BaLaF5", "space_group": "P4/mmm", "property": "infrared spectrum", "method": {"name": "r²SCAN, from the harmonic vibrations at Γ and the Born charges", "program": "dft", "known_error": "In our tests of r²SCAN on 200 measured infrared and Raman lines of 41 crystals, half of the frequencies were within 1.6% and nine in ten within 7%, soft ones worst, but no intensity was compared with a measurement."}, "notes": ["Only a few kinds of bond are examined in naming a mode's motion, so it may also stretch others.", "The lines are at their harmonic, transverse frequencies. Stability away from Γ wasn't calculated. Intensities are areas, averaged over directions and for a mole of the formula as it's written. A relative one has the largest as 100, and is null where symmetry forbids the line. Brackets give the direction of the field that is absorbed. Only the main shares of the kinetic energy are given.", "The remaining notes are on the crystal's structure and ground state.", "The gap of a halide in r²SCAN is typically 25 to 35% too narrow, by our tests."], "structure": {"cell": {"a": 4.077, "c": 6.548}, "sites": [["Ba", "1a", 0, 0, 0], ["La", "1d", 0.5, 0.5, 0.5], ["F", "1c", 0.5, 0.5, 0], ["F", "4i", 0, 0.5, 0.3]], "relaxed_in": "r²SCAN", "starting_structure": "a calculated one from the Alexandria database"}, "values": {"infrared_active_lines": 7, "strongest_line_cm-1": 175, "its_intensity_km_per_mol": 623, "total_intensity_km_per_mol": 1978, "highest_polar_longitudinal_frequency_cm-1": 425, "lines": [{"frequency_cm-1": 72, "symmetry": "Eu (⊥ c)", "relative_intensity": 22, "raman_active": false, "kinetic_energy": "Ba 61%, La 25%"}, {"frequency_cm-1": 113, "symmetry": "A2u (∥ c)", "relative_intensity": 35, "raman_active": false, "kinetic_energy": "F 68%, La 31%"}, {"frequency_cm-1": 141, "symmetry": "Eg", "relative_intensity": null, "raman_active": true, "kinetic_energy": "F 100%"}, {"frequency_cm-1": 142, "symmetry": "A2u (∥ c)", "relative_intensity": 32, "raman_active": false, "kinetic_energy": "Ba 60%, F 31%"}, {"frequency_cm-1": 149, "symmetry": "Eu (⊥ c)", "relative_intensity": 37, "raman_active": false, "kinetic_energy": "F 89%"}, {"frequency_cm-1": 175, "symmetry": "Eu (⊥ c)", "relative_intensity": 100, "raman_active": false, "kinetic_energy": "F 77%, La 22%"}, {"frequency_cm-1": 215, "symmetry": "B2u", "relative_intensity": null, "raman_active": false, "kinetic_energy": "F 100%"}, {"frequency_cm-1": 314, "symmetry": "A2u (∥ c)", "relative_intensity": 29, "raman_active": false, "kinetic_energy": "F 76%, La 23%", "motion": "stretches La–F"}, {"frequency_cm-1": 317, "symmetry": "Eu (⊥ c)", "relative_intensity": 63, "raman_active": false, "kinetic_energy": "F 94%", "motion": "stretches La–F"}, {"frequency_cm-1": 327, "symmetry": "Eg", "relative_intensity": null, "raman_active": true, "kinetic_energy": "F 100%", "motion": "stretches La–F"}, {"frequency_cm-1": 328, "symmetry": "B1g", "relative_intensity": null, "raman_active": true, "kinetic_energy": "F 100%"}, {"frequency_cm-1": 396, "symmetry": "A1g", "relative_intensity": null, "raman_active": true, "kinetic_energy": "F 100%"}]}, "ground_state": {"method": "r²SCAN", "program": "dft", "energy_above_hull_meV_per_atom": 29, "magnetic_order": "none"}, "notes_on_the_results": {"notes": ["By symmetry, the optical modes are A1g + B1g + 2Eg, seen in Raman spectra alone; 3A2u + 4Eu, seen in infrared spectra alone; and B2u, seen in neither.", "The Born charges, as means over directions and each element's atoms, are 2.72 for Ba, 4.04 for La and −1.35 for F. A line's dipole needn't follow from the mean Born charges, since their principal values run from −1.77 to −0.95 for F."]}, "run_times": {"this_property": ["r²SCAN DFPT Γ-point phonons, permittivity and Born charges with their ground state (7 atoms, 96 k-points, further k-points of its own for the field's response): 35 s on 4 vCPUs (AMD EPYC)."]}}